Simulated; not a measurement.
{"formula": "Au(SeH)Se", "space_group": "C2/m", "property": "band gap", "method": {"name": "HSE06, without phonons or spin–orbit coupling, but for the values that name the coupling", "program": "dft", "known_error": "In our tests on 27 semiconductors to which it gave under 1 eV, HSE06 missed the measured gap by 0.2 eV on average."}, "notes": ["HSE06's band edges were sought on its k-mesh, at points where the ground state's bands lie at or near their edges, and where its own levels pointed to a narrower gap. So a place that symmetry doesn't fix is usually taken from those bands, and is only rough.", "The change that spin–orbit coupling makes to the gap is from HSE06 made self-consistent with it.", "Coordinates of k are in the reciprocal axes of the conventional cell."], "caution": "The crystal's structure or ground state is in some doubt; see the notes after the results.", "values": {"band_gap_eV": 0.29, "gap_type": "indirect", "valence_top_at": "near k = (0.05, 0, −0.41)", "conduction_bottom_at": "near k = (1, 0.28, 0)", "least_direct_gap_eV": 0.93, "least_direct_gap_at": "near k = (1.02, 0.29, −0.08)", "band_gap_with_spin_orbit_eV": 0.33, "least_direct_gap_with_spin_orbit_eV": 0.96}, "structure": {"cell": {"a": 12.367, "b": 3.694, "c": 7.534, "beta": 109.41}, "sites": [["Au", "4i", -0.0014, 0, 0.2645], ["H", "4i", 0.3638, 0, 0.8926], ["Se", "4i", 0.3578, 0, 0.6884], ["Se", "4i", 0.3582, 0, 0.2027]], "relaxed_in": "r²SCAN+rVV10", "starting_structure": "a calculated one, made by putting other elements into a structure from the Materials Project or the Crystallography Open Database and relaxing it with the learned potential PET-OMat"}, "ground_state": {"method": "r²SCAN+rVV10", "program": "dft", "energy_above_hull_meV_per_atom": 35, "band_gap_eV": 0.0, "band_gap_with_spin_orbit_eV": 0.0, "magnetic_order": "none"}, "notes_on_the_results": {"notes": ["The remaining notes are on the crystal's structure and ground state.", "The crystal's relaxation moved far from the starting structure.", "The ground state's bands, in r²SCAN+rVV10, touch or overlap only slightly, and that functional can close a real gap."]}, "run_times": {"this_property": ["HSE06 single point with band energies, 6 runs (8 atoms): from 10 s (80 k-points, bands at 6 k-points) to 36 s (108 k-points, bands at 15 k-points) on 16 vCPUs, summing to 1.9 min.", "HSE06+SOC single point with band energies, 3 runs (8 atoms, 80 k-points): from 3.4 min (bands at 15 k-points) to 6.7 min (bands at 14 k-points) on 16 vCPUs (Intel Xeon), summing to 14 min.", "Together these used 4.3 vCPU-hours."]}}